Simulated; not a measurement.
{"formula": "GdYI6", "space_group": "C2", "property": "relaxed structure and formation energy", "method": {"name": "r²SCAN+rVV10", "program": "our DFT code", "known_error": "On layered crystals in our tests, it missed measured formation enthalpies by 0.08 eV per atom and volumes by 1.9% on average. Its competing phases and elements may have used any of our builds. Put on one zero, their energies agreed within 0.13 meV per atom in nine of ten, but about one magnetic run in fifty ended in another state."}, "notes": ["The values with spin–orbit coupling rest on a further run, with no atom moved and the spins started along c. All the others leave it out. In our tests on six compounds, our DFT code and VASP differed by 0.01 eV per atom on average in the coupling's effect on the formation energy.", "The hull is built from a list of measured and predicted phases of these elements, in the same method. Most of those were relaxed by a learned potential and then loosely by DFT, which in a few left the potential's cell as it was.", "In our tests the cohesive energies of 22 transition metals missed by 0.4 eV per atom on average, and a compound carries its elements' errors in proportion.", "A label such as I1 counts that element's sites, in the structure's order.", "Through its 6 I, Gd shares edges with 3 Y. Through its 6 I, Y shares edges with 3 Gd.", "Our list of phases has no other structure of this formula, so none was compared.", "The gap of a halide in r²SCAN+rVV10 is typically 25 to 35% too narrow, by our tests.", "With spin–orbit coupling a gap in r²SCAN+rVV10 is usually too narrow, so it needn't be nearer the real one than the gap without.", "r²SCAN+rVV10 can choose the wrong magnetic order, or give one to a crystal that really has none."], "caution": "Some of these results are doubtful; see the notes after them.", "values": {"formation_energy_eV_per_atom": -1.606, "energy_above_hull_meV_per_atom": 3, "cohesive_energy_eV_per_atom": 3.77, "band_gap_eV": 2.51, "gap_is_direct": false, "least_direct_gap_eV": 2.57, "density_g_per_cm3": 4.87, "volume_Å3_per_atom": 42.99, "magnetic_order": "ferromagnetic", "kind_of_order_is_decided_in_this_method": false, "net_moment_μB_per_formula_unit": 7.0, "formation_energy_with_spin_orbit_eV_per_atom": -1.588, "band_gap_with_spin_orbit_eV": 2.04, "dimensions_of_bonding": 2, "is_polar": true, "nearest_neighbours_Å": {"Y–I": 3.02, "Gd–I": 3.05}, "neighbours": {"Gd": "6 I at 3.05 Å [GdI₆ octahedron]", "Y": "6 I (2 at 3.02 and 4 at 3.03 Å) [YI₆ octahedron]", "I1": "1 Y at 3.03 Å and 1 Gd at 3.05 Å", "I2": "1 Y at 3.03 Å and 1 Gd at 3.05 Å", "I3": "1 Y at 3.02 Å and 1 Gd at 3.05 Å"}, "lowest_mixture_of_other_formulas": [{"formula": "GdI3", "space_group": "R-3", "share_of_atoms": 0.5, "formation_energy_eV_per_atom": -1.594, "structure_is_by_analogy": true}, {"formula": "YI3", "space_group": "R-3", "share_of_atoms": 0.5, "formation_energy_eV_per_atom": -1.624, "structure_is_from": "the Materials Project"}], "energy_above_that_mixture_meV_per_atom": 3}, "structure": {"cell": {"a": 7.535, "b": 13.038, "c": 7.435, "beta": 109.68}, "sites": [["Gd", "2a", 0, 0, 0], ["Y", "2a", 0, 0.6669, 0], ["I", "4c", 0.2401, 0.8322, 0.254], ["I", "4c", 0.2447, 0.6636, 0.7504], ["I", "4c", 0.2483, 0.0048, 0.7499]], "relaxed_in": "r²SCAN+rVV10", "before_relaxation": {"source": "a calculated one from the Open Quantum Materials Database", "space_group": "C2", "cell": {"a": 7.701, "b": 13.346, "c": 7.767, "beta": 108.92}, "sites": [["Gd", "2a", 0, 0, 0], ["Y", "2a", 0, 0.6678, 0], ["I", "4c", 0.2233, 0.833, 0.2441], ["I", "4c", 0.2451, 0.6582, 0.7605], ["I", "4c", 0.2478, 0.0106, 0.7603]]}}, "notes_on_the_results": {"notes": ["DFT reaches this structure both by itself and after a learned potential has taken the relaxation's first steps. No distortion of lower symmetry was looked for, except any that an order of spins or orbitals brings, so the crystal may be unstable against one.", "Another state ties with parallel spins, which are shown by convention.", "The strongest bonds, judged by their lengths, form layers, and the shortest contact between those is I–I at 4.27 Å.", "The formation energy is relative to ferromagnetic hcp Gd, hcp Y (ferromagnetic in r²SCAN+rVV10, unlike the real metal; the moments lower that metal by about 40 meV per Y atom) and solid I₂.", "The magnetic order is undecided, since the lowest states are too close to rank with confidence. The spins lie 7.4 Å or more apart and hardly couple, so they would be paramagnetic at all but the lowest temperatures.", "The band gap runs from the top of the valence bands at Γ in the majority spin to the bottom of the conduction bands at the zone-boundary point k = (0, 1, 0.5) in the other. The least direct gap within one spin lies at the zone-boundary point k = (0, 1, 0). Here k is in the reciprocal axes of the conventional cell."]}, "run_times": {"relaxation_and_ground_state": ["The learned potential PET-OMat, first guess at the structure, which DFT may not use (8 atoms): 10 s on 4 vCPUs (Intel Xeon).", "Our DFT code, r²SCAN+rVV10 single point, 8 runs (8 atoms, spin-polarised): from 21 s (30 k-points, light settings) to 45 s (3×3×3 k-mesh) on 4 vCPUs (Intel Xeon), summing to 4.0 min.", "Our DFT code, r²SCAN+rVV10 single point, 5 runs (16 atoms, spin-polarised, light settings): from 16 s (15 k-points) to 24 s (18 k-points) on 16 vCPUs (Intel Xeon), summing to 1.7 min.", "Our DFT code, r²SCAN+rVV10 relaxation, 6 runs (spin-polarised): from 17 s (8 atoms, 3×3×3 k-mesh, 2 steps) to 90 s (16 atoms, 75 k-points, 2 steps) on 16 vCPUs (Intel Xeon), summing to 3.5 min.", "Our DFT code, r²SCAN+rVV10 single point with band energies, 2 runs (8 atoms, 150 k-points, spin-polarised): 44 s (bands at 33 k-points) and 53 s (bands at 77 k-points) on 16 vCPUs (Intel Xeon).", "Our DFT code, r²SCAN+rVV10 single point with band energies (8 atoms, 3×3×3 k-mesh, bands at 12 k-points, spin-polarised): 36 s on 4 vCPUs (Intel Xeon).", "Our DFT code, r²SCAN+rVV10+SOC single point with band energies, 2 runs (8 atoms, 3×3×3 k-mesh): 39 s (bands at 12 k-points) and 39 s (with a search for the band edges over many further k-points) on 16 vCPUs (Intel Xeon).", "Together these used 2.5 vCPU-hours."]}}